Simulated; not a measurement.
{"material": "Cr(110) on Al₂O₃(100) (β-gallia structure)", "family": "metal films on oxides and halides", "design": {"metal": "Cr(110)", "substrate": "theta-Al2O3(100)"}, "interface": "Cr(110) on Al₂O₃(100) (β-gallia structure)", "metal_structure": "bcc", "model": "A clean film on a clean face, at 0 K. It is strained to a common cell with at least six of its atoms to a layer, and never to a smaller one or a multiple of that, even where the two lattices match, so it usually meets the face at many different sites. The work of adhesion is the work to part them, or twice the metal's surface energy if that is less. The contact angle follows from it by the Young–Dupré equation.", "method": "r²SCAN+rVV10 with PAW at 450 eV, in our DFT code. The learned potential PET-MAD searched for the face's reconstruction and the film's placing, and DFT relaxed the lowest that it found, with the ceramic's lower half held and the film's outer layers rigid. There is no dipole correction. Each material's crystal and surface energy, and an insulator's band edges, were calculated once beforehand, and aren't among this design's timed runs.", "check_against_measurements": {"summary": "The work of adhesion was compared with published wetting, mostly read at second hand (Harding 1970, Ogino 1973, Li 1992, Gladkikh 2015, and others). Nearly all is of liquid drops, whose works were divided by 0.78, the median ratio of the liquids' measured tensions to the calculated surface energies. On 46 pairs, changes were 0.73 J/m² off, against 0.84 for predicting none, but changes of substrate alone were no better than predicting none, and Fe, Co and Ni on silica came out about 1 J/m² too low. So the least change is supported only for a change of metal. A single contact angle, fitted to all pairs, does better, at 0.60. Pairs that reacted in the laboratory were left out, though some are allowed here, such as Ti on MgO. The angle was not scored, and the height and the barrier are unchecked. Three pairs that were found later, on Y₂O₃ and BaTiO₃, were missed by 0.4 to 0.6 J/m², and leave those figures nearly as they are. Only 16 of the listed crystals were compared, so the rest are unchecked, as are films of Sb, Bi and compounds.", "properties": {"work of adhesion": {"bar": "missed, with an error in a change of 0.73 J/m² where at most 0.45 was allowed, and 73% of signs right where 80% were needed", "least_change_taken_as_resolved": "0.8 J/m²"}}, "failed": {"a work of adhesion's change between two substrates": "an error in a change of 0.68 J/m², against a bar of 0.45 and 0.60 for predicting no change"}}, "warnings": ["This method makes chromium far too magnetic, with 2.4 to 2.8 μB inside test films and a lattice constant of 2.945 Å in our DFT code, and 2.7 μB and 2.950 Å for the crystal in VASP, against a measured 0.62 μB and 2.884 Å (as quoted by Harris-Lee et al. 2021, arXiv:2103.02532). Held nonmagnetic, in cells of other strains, its surface energy was a quarter higher, and its work to part about 0.1 J/m² higher on three oxides and 1.0 higher on one nitride. So its values needn't be real chromium's.", "The pair was screened for reactions by a potential with no spin, which can miss this metal's."], "work_of_adhesion_J_per_m2": 0.8, "work_to_part_J_per_m2": 0.8, "work_to_part_before_sides_relax_J_per_m2": 1.04, "work_to_part_by_PET_MAD_J_per_m2": 0.66, "given_back_as_sides_relax_J_per_m2": {"film": 0.11, "ceramic": 0.14}, "contact_angle_degrees": 138, "metal_surface_energy_J_per_m2": 3.13, "ceramic_surface_energy_mean_of_both_faces_J_per_m2": 1.01, "first_layer_above_highest_ceramic_atom_angstrom": 2.45, "first_layer_to_nearest_ceramic_atom": {"Cr–O": {"least_angstrom": 2.18, "mean_angstrom": 2.8, "film_atoms": 8, "film_atoms_near_the_least": 2, "near_means_within_angstrom": 0.35}, "Cr–Al": {"least_angstrom": 2.84, "mean_angstrom": 3.15, "film_atoms": 8, "film_atoms_near_the_least": 5, "near_means_within_angstrom": 0.35}}, "in_the_top_angstrom_of_a_cell_of_the_bare_face": "2 O and 2 Al", "area_angstrom2": 48.9, "film_principal_strains": [0.0462, -0.0473], "angle_as_laid_between_film_shortest_in_plane_bond_and_face_shortest_repeat_degrees": 32.8, "k_mesh": [5, 3, 1], "electron_barrier_with_HSE06_edges_eV": 2.36, "ceramic_HSE06_gap_on_its_mesh_eV": 6.62, "barrier_range_over_the_middle_atoms_eV": 0.24, "barrier_definition": "The bulk's HSE06 conduction edge, lined up on the electrostatic potential at the slab's middle atoms, less the slab's r²SCAN+rVV10 Fermi level. The range is the span of those atoms' line-ups. That span is between single sites of a thin, relaxed slab, and isn't the mean's error. In 173 test designs the innermost atoms alone moved the mean by at most about 0.25 eV.", "bulk_HSE06_and_r2SCAN_edges_seconds_on_16_CPUs": 48, "crystals": ["Al₂O₃ is indexed in C2/m, with a = 11.780 Å, b = 2.905 Å, c = 5.611 Å, β = 104.1°, as DFT relaxed it. It started from the Crystallography Open Database's entry 1200005, which PET-MAD relaxed first."], "structure_relaxed_by_PET_MAD": {"cell_angstrom": [[0.0, 5.611, 0.0], [-8.714, 0.0, 0.0], [0.0, 0.0, 28.648]], "elements": ["O", "O", "O", "O", "O", "O", "Al", "Al", "Al", "Al", "Al", "Al", "O", "O", "O", "O", "O", "O", "Al", "Al", "Al", "Al", "Al", "Al", "O", "O", "O", "O", "O", "O", "O", "O", "O", "O", "O", "O", "Al", "Al", "Al", "Al", "Al", "Al", "O", "O", "O", "O", "O", "O", "Al", "Al", "Al", "Al", "Al", "Al", "O", "O", "O", "O", "O", "O", "Cr", "Cr", "Cr", "Cr", "Cr", "Cr", "Cr", "Cr", "Cr", "Cr", "Cr", "Cr", "Cr", "Cr", "Cr", "Cr", "Cr", "Cr", "Cr", "Cr", "Cr", "Cr", "Cr", "Cr", "Cr", "Cr", "Cr", "Cr", "Cr", "Cr", "Cr", "Cr"], "positions_angstrom": [[-5.81, 2.686, 5.5], [-2.905, 2.686, 5.5], [0.0, 2.686, 5.5], [-5.81, 0.238, 5.529], [-2.905, 0.238, 5.529], [0.0, 0.238, 5.529], [-4.357, 1.467, 5.748], [-1.452, 1.467, 5.748], [-7.262, 1.467, 5.748], [-5.81, 4.261, 6.349], [-2.905, 4.261, 6.349], [-0.0, 4.261, 6.349], [-4.357, 4.24, 7.364], [-1.453, 4.24, 7.364], [-7.262, 4.24, 7.364], [-4.357, 1.496, 7.562], [-1.453, 1.496, 7.562], [-7.262, 1.496, 7.562], [-5.81, 1.459, 8.522], [-2.905, 1.459, 8.522], [-0.0, 1.459, 8.522], [-4.357, 4.338, 9.262], [-1.452, 4.338, 9.262], [-7.262, 4.338, 9.262], [-5.81, 5.516, 9.298], [-2.905, 5.516, 9.298], [0.0, 5.516, 9.298], [-5.81, 2.982, 9.436], [-2.905, 2.982, 9.436], [0.0, 2.982, 9.436], [-4.36, 4.165, 11.212], [-1.452, 4.16, 11.229], [-7.259, 4.165, 11.212], [-4.362, 1.65, 11.337], [-1.452, 1.637, 11.372], [-7.256, 1.65, 11.337], [-5.809, 2.828, 11.347], [-2.906, 2.816, 11.354], [0.002, 2.816, 11.354], [-4.353, 0.09, 12.108], [-1.45, 0.073, 12.159], [-7.264, 0.09, 12.109], [-5.809, 0.071, 13.109], [-2.929, 0.04, 13.132], [0.027, 0.04, 13.134], [-5.809, 2.96, 13.265], [-2.925, 2.903, 13.259], [0.023, 2.902, 13.26], [-4.361, 2.922, 14.252], [-1.452, 2.838, 14.216], [-7.255, 2.921, 14.254], [-5.806, 0.095, 14.934], [-2.867, 0.07, 15.017], [-0.035, 0.068, 15.019], [-4.39, 1.381, 15.134], [-1.451, 1.256, 14.982], [-7.225, 1.383, 15.143], [-4.388, 4.464, 15.176], [-1.451, 4.382, 15.022], [-7.225, 4.464, 15.179], [-3.688, 5.059, 17.367], [-7.934, 5.059, 17.37], [-3.609, 7.874, 17.277], [-8.011, 7.872, 17.278], [-5.813, 6.794, 17.245], [-1.457, 6.717, 17.218], [-5.811, 3.963, 17.181], [-1.459, 3.951, 17.159], [-5.814, 5.211, 19.128], [-1.457, 5.191, 19.103], [-5.816, 8.02, 19.12], [-1.457, 8.001, 19.116], [-3.629, 6.576, 19.102], [-7.999, 6.575, 19.102], [-3.629, 3.754, 19.129], [-8.002, 3.752, 19.127], [-3.636, 5.18, 21.065], [-7.994, 5.18, 21.065], [-3.636, 7.986, 21.065], [-7.994, 7.986, 21.065], [-5.815, 6.583, 21.065], [-1.458, 6.583, 21.065], [-5.815, 3.778, 21.065], [-1.458, 3.778, 21.065], [-5.815, 5.18, 23.148], [-1.458, 5.18, 23.148], [-5.815, 7.986, 23.148], [-1.458, 7.986, 23.148], [-3.636, 6.583, 23.148], [-7.994, 6.583, 23.148], [-3.636, 3.778, 23.148], [-7.994, 3.778, 23.148]]}, "structure_relaxed_by_DFT": {"cell_angstrom": [[0.0, 5.611, 0.0], [-8.714, 0.0, 0.0], [0.0, 0.0, 28.648]], "elements": ["O", "O", "O", "O", "O", "O", "Al", "Al", "Al", "Al", "Al", "Al", "O", "O", "O", "O", "O", "O", "Al", "Al", "Al", "Al", "Al", "Al", "O", "O", "O", "O", "O", "O", "O", "O", "O", "O", "O", "O", "Al", "Al", "Al", "Al", "Al", "Al", "O", "O", "O", "O", "O", "O", "Al", "Al", "Al", "Al", "Al", "Al", "O", "O", "O", "O", "O", "O", "Cr", "Cr", "Cr", "Cr", "Cr", "Cr", "Cr", "Cr", "Cr", "Cr", "Cr", "Cr", "Cr", "Cr", "Cr", "Cr", "Cr", "Cr", "Cr", "Cr", "Cr", "Cr", "Cr", "Cr", "Cr", "Cr", "Cr", "Cr", "Cr", "Cr", "Cr", "Cr"], "positions_angstrom": [[-5.81, 2.686, 5.5], [-2.905, 2.686, 5.5], [0.0, 2.686, 5.5], [-5.81, 0.238, 5.529], [-2.905, 0.238, 5.529], [0.0, 0.238, 5.529], [-4.357, 1.467, 5.748], [-1.452, 1.467, 5.748], [-7.262, 1.467, 5.748], [-5.81, 4.261, 6.349], [-2.905, 4.261, 6.349], [-0.0, 4.261, 6.349], [-4.357, 4.24, 7.364], [-1.453, 4.24, 7.364], [-7.262, 4.24, 7.364], [-4.357, 1.496, 7.562], [-1.453, 1.496, 7.562], [-7.262, 1.496, 7.562], [-5.81, 1.459, 8.522], [-2.905, 1.459, 8.522], [-0.0, 1.459, 8.522], [-4.357, 4.338, 9.262], [-1.452, 4.338, 9.262], [-7.262, 4.338, 9.262], [-5.81, 5.516, 9.298], [-2.905, 5.516, 9.298], [0.0, 5.516, 9.298], [-5.81, 2.982, 9.436], [-2.905, 2.982, 9.436], [0.0, 2.982, 9.436], [-4.349, 4.159, 11.193], [-1.453, 4.157, 11.194], [-7.271, 4.159, 11.194], [-4.35, 1.63, 11.308], [-1.453, 1.628, 11.306], [-7.27, 1.63, 11.309], [-5.81, 2.804, 11.356], [-2.902, 2.807, 11.36], [-0.003, 2.807, 11.36], [-4.348, 0.079, 12.119], [-1.453, 0.077, 12.113], [-7.271, 0.079, 12.119], [-5.81, 0.045, 13.075], [-2.892, 0.04, 13.109], [-0.014, 0.039, 13.109], [-5.81, 2.912, 13.207], [-2.893, 2.894, 13.236], [-0.013, 2.893, 13.236], [-4.365, 2.881, 14.2], [-1.453, 2.857, 14.233], [-7.255, 2.88, 14.201], [-5.81, 0.066, 14.924], [-2.93, 0.057, 14.965], [0.024, 0.056, 14.964], [-4.375, 1.323, 15.04], [-1.453, 1.3, 15.122], [-7.245, 1.321, 15.04], [-4.372, 4.431, 15.062], [-1.453, 4.389, 15.147], [-7.248, 4.43, 15.061], [-3.69, 5.511, 17.691], [-7.951, 5.512, 17.697], [-3.636, 8.31, 17.659], [-8.006, 8.313, 17.665], [-5.822, 6.916, 17.71], [-1.462, 6.907, 17.339], [-5.821, 4.112, 17.703], [-1.462, 4.155, 17.313], [-5.82, 5.497, 19.744], [-1.464, 5.499, 19.65], [-5.82, 8.305, 19.742], [-1.465, 8.305, 19.638], [-3.616, 6.905, 19.702], [-8.026, 6.905, 19.704], [-3.617, 4.09, 19.705], [-8.025, 4.091, 19.707], [-3.642, 5.492, 21.79], [-8.0, 5.492, 21.79], [-3.642, 8.298, 21.79], [-8.0, 8.298, 21.79], [-5.821, 6.895, 21.79], [-1.464, 6.895, 21.79], [-5.821, 4.09, 21.79], [-1.464, 4.09, 21.79], [-5.821, 5.492, 23.872], [-1.464, 5.492, 23.872], [-5.821, 8.298, 23.872], [-1.464, 8.298, 23.872], [-3.642, 6.895, 23.872], [-8.0, 6.895, 23.872], [-3.642, 4.09, 23.872], [-8.0, 4.09, 23.872]]}, "run_times": ["search of a film's placings with PET-MAD (92 atoms): 61 s on 16 vCPUs (AMD EPYC).", "r²SCAN+rVV10 relaxation of a slab in our DFT code, 7 runs (32 to 92 atoms): 80 to 1,296 s each on 16 vCPUs (AMD EPYC, Intel Xeon).", "r²SCAN+rVV10 levels of a slab in our DFT code (92 atoms): 255 s on 16 vCPUs (Intel Xeon)."]}